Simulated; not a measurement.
{"molecule": "MoPhCl5", "what": "How pentachloro(phenyl)molybdenum ionises, takes up an electron and breaks into ions, in the gas", "formula": "C6H5Cl5Mo", "ligands": {"Ph": "phenyl"}, "about": "Each species is calculated as one molecule in vacuum, in its lowest form found. Molecules are chosen to fill series, and some have never been made.", "series": ["The ions of MoCl5X, in the gas", "Ions by the loss of X from MoCl5X, in the gas", "Ions by the loss of Cl from MoCl5X, in the gas"], "method": {"program": "PySCF 2.15.1, with density fitting. Our own code converges most of its orbitals, by direct minimisation, moves the atoms, and does some of its sums in a faster order.", "structures": "Relaxed in ωB97X-D3(BJ) and def2-TZVP (def2-SVP on C and H past 12 atoms), with core potentials beyond Kr, and with diffuse s and p functions for an anion. Differences of its forces gave the harmonic vibrations. Hirshfeld's charges and spins rest on spherical, spin-restricted Hartree–Fock atoms in their ground configurations, with fractional fillings.", "search": "A neutral's shapes, conformers and spins were searched with the learned potential OrbMol-v2, and then with DFT. Each ion was relaxed in its likely spins, first in def2-SVP, from the neutral's structure, from forms that the potential proposed and, with up to 8 atoms, from stretched and bent ones. It's the lowest form that any start reached, even if its bonds changed. Other isomers weren't searched for, and may lie lower.", "energies": "Differences of single points on those structures, with all electrons and scalar relativity (X2C), in x2c-TZVPPall with diffuse s, p and d functions (on H, x2c-TZVPall with a diffuse s). Each electronic state is the lowest found in ωB97X-D3(BJ), and the other methods start from it. Open shells are unrestricted, and so is a singlet where that was found to lower it. The main method is ωB97M-V, whose VV10 term is added after convergence, and B2GP-PLYP is a double hybrid. Each species has the spin that is lowest in ωB97M-V, unless all three other functionals put another lower. PBE0, and r²SCAN more so, tend to spread a hole or an extra electron too widely, which makes such ions too stable. An anion counts only if it holds its electron, in ωB97M-V and at its own structure, since the energy of one that doesn't depends on the basis.", "shared_terms": "Every method's value includes the same spin–orbit shift, from two-component X2C with Boettger's screening, in a split-valence basis, with 30% exact and 70% non-collinear Slater exchange, whose spin part is scaled where a transition metal's spin would otherwise change. In tests that scaling itself lowered a state by up to 0.14 eV (2% of an ionisation energy), and which states had it isn't recorded. The shift can also miss much of a degenerate level's lowering, which matters most in small radicals of heavy metals. Adiabatic values and thresholds are for 0 K, with the same unscaled zero-point energies. Vertical ones have none. An affinity is positive where the anion lies below the neutral.", "neutrals_whose_search_was_refined_in_PBE0-D3(BJ)_in_dft": ["MoPhCl5", "MoCl5", "Ph"]}, "checks_against_measurements": ["On 24 measured vertical ionisation energies of transition metals' compounds (d⁰ and d¹⁰ halides and oxides, metallocenes and two carbonyls), ωB97M-V is off by a mean of 0.22 eV (2.3%), which passes the limit of 5% that was set beforehand, as do its trends. It had no case like this one, so this counts as unchecked.", "On 23 measured adiabatic ionisation energies of transition metals' compounds (small oxides, carbonyls, Cp compounds and three monofluorides), ωB97M-V is off by a mean of 0.22 eV (2.9%), which passes the limit of 5% that was set beforehand, as do its trends. It had no case like this one, so this counts as unchecked.", "On 36 measured adiabatic electron affinities of transition metals' compounds (mostly oxides and carbonyls, with only two halides), ωB97M-V is off by a mean of 0.20 eV (9.8%), which passes the limit of 12% that was set beforehand, as do its trends. It had no case like this one, so this counts as unchecked.", "On 14 measured vertical detachment energies (two thirds of them of metal halides' closed-shell anions), ωB97M-V is off by a mean of 0.13 eV (2.7%), but that is too few to judge. It gave no value for 1 more. Its mean signed error is -2.0%, and its largest is 0.22 eV. Its differences between related molecules are 17% off, and 5 of the 5 that are clearly not zero have the right sign. The other methods' mean errors are PBE0-D3(BJ) 11.1% on 14, r²SCAN-D4 15.0% on 14, B2GP-PLYP-D3(BJ) 5.4% on 14, CCSD(T) 1.2% on 14.", "On 16 measured thresholds of dissociative ionisation (of halomethanes, three hydrides and three carbonyls), ωB97M-V is off by a mean of 0.25 eV (2.1%), which passes the limit of 3% that was set beforehand, as do its trends. It had no case like this one, so this counts as unchecked.", "Vertical affinities and the other thresholds have no check of their own."], "check_of_the_search": "120 of these molecules, of up to 25 atoms, were drawn at random and calculated again from other starts, with twice the search. Of 63 main-group ones, 59 kept their ionisation energies and adiabatic affinity within 0.05 eV (about 0.5% of an ionisation energy), and in 1 a value changed by over 0.2 eV or only one search found the ion. Of 57 with a transition metal, 54 kept their ionisation energies and adiabatic affinity within 0.05 eV (about 0.5% of an ionisation energy), and in none a value changed by over 0.2 eV or only one search found the ion.", "check_in_a_second_code": "Psi4 1.11 repeated ωB97M-V's single points for 56 small molecules drawn at random, from its own first guess and with no search for the electronic state. Of 99 adiabatic ionisation energies and affinities, 88 agree within 0.02 eV (about 0.2% of an ionisation energy, or 1% of an affinity), and 9 differ by over 0.1 eV. In 8 of those Psi4's total energies are the higher, as they would be if it stopped in a higher state. The median difference is 0.3 meV. ", "doubts": ["Some of these results are doubtful; see the notes after them."], "ionisation": {"vertical_ionisation_energy": {"eV": {"ωB97M-V": 9.15, "PBE0-D3(BJ)": 8.99, "r²SCAN-D4": 8.83, "B2GP-PLYP-D3(BJ)": 9.12}, "agreement": "They agree on its sign, and span 0.32 eV (3% of ωB97M-V's).", "of_which_eV": {"spin–orbit": 0.0}}, "adiabatic_ionisation_energy": {"the_ion_is": "rearranged", "eV": {"ωB97M-V": 6.24, "PBE0-D3(BJ)": 6.37, "r²SCAN-D4": 6.61, "B2GP-PLYP-D3(BJ)": 6.71}, "agreement": "They agree on its sign, and span 0.47 eV (8% of ωB97M-V's).", "of_which_eV": {"zero-point": 0.03, "spin–orbit": -0.01}}, "the_ion's_relaxation_from_the_neutral's_structure_in_ωB97M-V_eV": -2.93, "the_orbital_that_is_emptied_in_ωB97M-V": {"percent_on": {"C 2p": 86, "Cl 3p": 11}, "rms_radius_Å": 2.1, "without_that_electron_it_is_a": "doublet"}, "notes": ["MoPhCl5⁺ has 1 stretched or broken Mo–C bond (3.59 Å) and 1 new C–Cl contact at a bonding distance (1.76 Å).", "A spectrum is unlikely to show the adiabatic value, since that form is so unlike the neutral, and a barrier may lie between them.", "In the search's def2-SVP, the lowest form with the neutral's bonds is a doublet 2.3 eV higher, which may not be a minimum."]}, "attachment": {"vertical_electron_affinity": {"eV": {"ωB97M-V": 4.3, "PBE0-D3(BJ)": 4.0, "r²SCAN-D4": 3.69, "B2GP-PLYP-D3(BJ)": 3.76}, "agreement": "They agree on its sign, and span 0.61 eV (14% of ωB97M-V's).", "of_which_eV": {"spin–orbit": 0.0}}, "adiabatic_electron_affinity": {"eV": {"ωB97M-V": 4.63, "PBE0-D3(BJ)": 4.32, "r²SCAN-D4": 4.1, "B2GP-PLYP-D3(BJ)": 4.11}, "agreement": "They agree on its sign, and span 0.53 eV (11% of ωB97M-V's).", "of_which_eV": {"zero-point": 0.03, "spin–orbit": 0.02}}, "anion's_vertical_detachment_energy": {"eV": {"ωB97M-V": 4.88, "PBE0-D3(BJ)": 4.49, "r²SCAN-D4": 4.12, "B2GP-PLYP-D3(BJ)": 4.16}, "agreement": "They agree on its sign, and span 0.76 eV (16% of ωB97M-V's).", "of_which_eV": {"spin–orbit": 0.02}}, "the_ion's_relaxation_from_the_neutral's_structure_in_ωB97M-V_eV": -0.28, "the_extra_electron's_orbital_in_the_relaxed_anion_in_ωB97M-V": {"percent_on": {"Mo 4d": 66, "Cl 3p": 28}, "rms_radius_Å": 1.7, "without_that_electron_it_is_a": "singlet"}}, "breaking": {"a_threshold_is": "The least energy that an electron has to bring, for two parts at rest in their lowest forms. An ion can appear later than that, since no barrier or rate of breaking is calculated, and attachment happens only at the molecule's resonances, which aren't calculated either. A negative threshold means that the step gives out energy. To break a bond into neutrals or an ion pair, an electron usually has to excite the molecule first, which can take several eV more than the energy given. Only the breaks that are listed were calculated, and another, such as one within a ligand or the loss of H2 or HX, may need less.", "breaks": [{"parts": [{"species": "MoCl5", "name": "molybdenum pentachloride", "spins": {"MoCl5": "doublet", "MoCl5⁺": "singlet", "MoCl5⁻": "triplet"}, "in_ωB97M-V_eV": {"adiabatic ionisation energy": 9.47, "adiabatic electron affinity": 4.39}}, {"species": "Ph", "name": "phenyl radical", "spins": {"Ph": "doublet", "Ph⁺": "singlet", "Ph⁻": "singlet"}, "in_ωB97M-V_eV": {"adiabatic ionisation energy": 8.08, "adiabatic electron affinity": 1.12}}], "thresholds": [{"bond dissociation energy at 0 K": "MoPhCl5 → MoCl5 + Ph", "eV": {"ωB97M-V": 0.62, "PBE0-D3(BJ)": 0.74, "r²SCAN-D4": 0.81, "B2GP-PLYP-D3(BJ)": 1.18}, "agreement": "They agree on its sign, and span 0.56 eV (90% of ωB97M-V's).", "of_which_eV": {"zero-point": -0.09, "spin–orbit": -0.02}}, {"dissociative ionisation": "e⁻ + MoPhCl5 → MoCl5⁺ + Ph + 2 e⁻", "eV": {"ωB97M-V": 10.09, "PBE0-D3(BJ)": 9.91, "r²SCAN-D4": 9.7, "B2GP-PLYP-D3(BJ)": 10.06}, "agreement": "They agree on its sign, and span 0.39 eV (4% of ωB97M-V's).", "of_which_eV": {"zero-point": -0.07, "spin–orbit": 0.0}, "dissociation_energy_of_MoPhCl5⁺_into_these_in_ωB97M-V_eV": 3.85}, {"dissociative ionisation": "e⁻ + MoPhCl5 → MoCl5 + Ph⁺ + 2 e⁻", "eV": {"ωB97M-V": 8.7, "PBE0-D3(BJ)": 8.99, "r²SCAN-D4": 9.05, "B2GP-PLYP-D3(BJ)": 9.34}, "agreement": "They agree on its sign, and span 0.64 eV (7% of ωB97M-V's).", "of_which_eV": {"zero-point": -0.14, "spin–orbit": -0.02}, "dissociation_energy_of_MoPhCl5⁺_into_these_in_ωB97M-V_eV": 2.46}, {"dissociative attachment": "e⁻ + MoPhCl5 → MoCl5⁻ + Ph", "eV": {"ωB97M-V": -3.77, "PBE0-D3(BJ)": -3.36, "r²SCAN-D4": -3.07, "B2GP-PLYP-D3(BJ)": -2.8}, "agreement": "They agree on its sign, and span 0.97 eV (26% of ωB97M-V's).", "of_which_eV": {"zero-point": -0.11, "spin–orbit": 0.0}, "dissociation_energy_of_MoPhCl5⁻_into_these_in_ωB97M-V_eV": 0.85}, {"dissociative attachment": "e⁻ + MoPhCl5 → MoCl5 + Ph⁻", "eV": {"ωB97M-V": -0.5, "PBE0-D3(BJ)": -0.18, "r²SCAN-D4": -0.04, "B2GP-PLYP-D3(BJ)": 0.12}, "agreement": "They disagree on its sign, and span 0.62 eV (124% of ωB97M-V's).", "of_which_eV": {"zero-point": -0.15, "spin–orbit": -0.02}, "dissociation_energy_of_MoPhCl5⁻_into_these_in_ωB97M-V_eV": 4.12}, {"ion pair": "e⁻ + MoPhCl5 → MoCl5⁻ + Ph⁺ + e⁻", "eV": {"ωB97M-V": 4.31, "PBE0-D3(BJ)": 4.89, "r²SCAN-D4": 5.17, "B2GP-PLYP-D3(BJ)": 5.36}, "agreement": "They agree on its sign, and span 1.05 eV (24% of ωB97M-V's).", "of_which_eV": {"zero-point": -0.16, "spin–orbit": 0.0}}]}, {"parts": [{"species": "MoPhCl4", "name": "tetrachloro(phenyl)molybdenum", "spins": {"MoPhCl4": "doublet", "MoPhCl4⁺": "triplet", "MoPhCl4⁻": "triplet"}, "in_ωB97M-V_eV": {"adiabatic ionisation energy, to MoPhCl4⁺ (rearranged)": 7.58, "adiabatic electron affinity": 3.93}, "notes": ["MoPhCl4⁺ has 1 new C–Cl contact at a bonding distance (1.74 Å).", "In the search's def2-SVP, the lowest form with the neutral's bonds is a singlet 1.0 eV higher, which may not be a minimum."]}, {"species": "Cl", "name": "chlorine atom", "spins": {"Cl": "doublet", "Cl⁺": "triplet", "Cl⁻": "singlet"}, "in_ωB97M-V_eV": {"adiabatic ionisation energy": 12.99, "adiabatic electron affinity": 3.59}}], "thresholds": [{"bond dissociation energy at 0 K": "MoPhCl5 → MoPhCl4 + Cl", "eV": {"ωB97M-V": 0.94, "PBE0-D3(BJ)": 1.16, "r²SCAN-D4": 1.44, "B2GP-PLYP-D3(BJ)": 1.43}, "agreement": "They agree on its sign, and span 0.50 eV (53% of ωB97M-V's).", "of_which_eV": {"zero-point": -0.04, "spin–orbit": -0.04}}, {"dissociative ionisation": "e⁻ + MoPhCl5 → MoPhCl4⁺ (rearranged) + Cl + 2 e⁻", "eV": {"ωB97M-V": 8.52, "PBE0-D3(BJ)": 8.8, "r²SCAN-D4": 9.28, "B2GP-PLYP-D3(BJ)": 9.26}, "agreement": "They agree on its sign, and span 0.76 eV (9% of ωB97M-V's).", "of_which_eV": {"zero-point": -0.03, "spin–orbit": -0.04}, "dissociation_energy_of_MoPhCl5⁺_into_these_in_ωB97M-V_eV": 2.28}, {"dissociative ionisation": "e⁻ + MoPhCl5 → MoPhCl4 + Cl⁺ + 2 e⁻", "eV": {"ωB97M-V": 13.93, "PBE0-D3(BJ)": 14.13, "r²SCAN-D4": 14.47, "B2GP-PLYP-D3(BJ)": 14.31}, "agreement": "They agree on its sign, and span 0.54 eV (4% of ωB97M-V's).", "of_which_eV": {"zero-point": -0.04, "spin–orbit": -0.02}, "dissociation_energy_of_MoPhCl5⁺_into_these_in_ωB97M-V_eV": 7.69}, {"dissociative attachment": "e⁻ + MoPhCl5 → MoPhCl4⁻ + Cl", "eV": {"ωB97M-V": -2.99, "PBE0-D3(BJ)": -2.51, "r²SCAN-D4": -2.05, "B2GP-PLYP-D3(BJ)": -2.14}, "agreement": "They agree on its sign, and span 0.94 eV (31% of ωB97M-V's).", "of_which_eV": {"zero-point": -0.07, "spin–orbit": -0.04}, "dissociation_energy_of_MoPhCl5⁻_into_these_in_ωB97M-V_eV": 1.64}, {"dissociative attachment": "e⁻ + MoPhCl5 → MoPhCl4 + Cl⁻", "eV": {"ωB97M-V": -2.65, "PBE0-D3(BJ)": -2.36, "r²SCAN-D4": -2.13, "B2GP-PLYP-D3(BJ)": -2.08}, "agreement": "They agree on its sign, and span 0.57 eV (22% of ωB97M-V's).", "of_which_eV": {"zero-point": -0.04, "spin–orbit": 0.0}, "dissociation_energy_of_MoPhCl5⁻_into_these_in_ωB97M-V_eV": 1.98}, {"ion pair": "e⁻ + MoPhCl5 → MoPhCl4⁺ (rearranged) + Cl⁻ + e⁻", "eV": {"ωB97M-V": 4.93, "PBE0-D3(BJ)": 5.28, "r²SCAN-D4": 5.71, "B2GP-PLYP-D3(BJ)": 5.75}, "agreement": "They agree on its sign, and span 0.82 eV (17% of ωB97M-V's).", "of_which_eV": {"zero-point": -0.03, "spin–orbit": 0.0}}]}], "notes": ["In ωB97M-V the lowest dissociative ionisation here is e⁻ + MoPhCl5 → MoPhCl4⁺ (rearranged) + Cl + 2 e⁻, at 8.52 eV. Another is lower in r²SCAN-D4.", "Of the thresholds given, the lowest whose ion keeps its own bonds is e⁻ + MoPhCl5 → MoCl5 + Ph⁺ + 2 e⁻, at 8.70 eV.", "In ωB97M-V the lowest dissociative attachment here is e⁻ + MoPhCl5 → MoCl5⁻ + Ph, at -3.77 eV. It's the lowest in the other methods too."]}, "structures": [{"species": "MoPhCl5", "spin": "singlet", "in_ωB97X-D3(BJ)": {"parts": [{"part": "Mo", "count": 1, "Hirshfeld_charge_e": 0.7}, {"part": "Ph", "count": 1, "distances_Å": {"Mo–C": 2.14}, "Hirshfeld_charge_e": -0.03}, {"part": "Cl", "count": 1, "distances_Å": {"Mo–Cl": 2.27}, "Hirshfeld_charge_e": -0.13}, {"part": "Cl", "count": 1, "distances_Å": {"Mo–Cl": 2.318}, "Hirshfeld_charge_e": -0.16}, {"part": "Cl", "count": 1, "distances_Å": {"Mo–Cl": 2.278}, "Hirshfeld_charge_e": -0.16}, {"part": "Cl", "count": 2, "distances_Å": {"Mo–Cl": 2.259}, "Hirshfeld_charge_e": -0.1}], "angles_degrees": {"C–Mo–Cl": [77, 79, 85, 116, 149], "Cl–Mo–Cl": [80, 84, 88, 89, 91, 110, 115, 155, 160]}, "zero_point_energy_eV": 2.676, "atoms_Å": "Mo 0.000 0.000 0.000; C 0.482 -2.863 -1.401; C 0.561 -3.623 -2.567; C 0.164 -3.081 -3.793; C -0.317 -1.774 -3.848; C -0.409 -1.003 -2.684; C -0.002 -1.560 -1.464; H 0.806 -3.285 -0.449; H 0.940 -4.648 -2.516; H 0.225 -3.681 -4.704; H -0.642 -1.342 -4.798; H -0.797 0.015 -2.759; Cl -2.249 0.028 -0.308; Cl -0.438 -1.853 1.322; Cl -0.123 2.126 -0.808; Cl 2.152 -0.048 -0.684; Cl 0.693 0.770 2.004"}}, {"species": "MoPhCl5⁺", "spin": "doublet", "⟨S²⟩_in_ωB97M-V": 0.76, "starts_relaxed": {"by the learned potential": 20, "by DFT": 4}, "in_ωB97X-D3(BJ)": {"parts": [{"part": "Mo", "count": 1, "Hirshfeld_charge_e": 0.69, "Hirshfeld_spin": 0.77}, {"part": "Ph", "count": 1, "distances_Å": {"Mo–C": 3.589}, "Hirshfeld_charge_e": 0.21, "Hirshfeld_spin": 0.0}, {"part": "Cl", "count": 1, "distances_Å": {"Mo–Cl": 2.171}, "Hirshfeld_charge_e": 0.01, "Hirshfeld_spin": 0.0}, {"part": "Cl", "count": 3, "distances_Å": {"Mo–Cl": 2.179}, "Hirshfeld_charge_e": -0.01, "Hirshfeld_spin": 0.08}, {"part": "Cl", "count": 1, "distances_Å": {"Mo–Cl": 2.639}, "Hirshfeld_charge_e": 0.1, "Hirshfeld_spin": 0.01}], "angles_degrees": {"C–Mo–Cl": [28, 67, 75, 107, 155], "Cl–Mo–Cl": [80, 84, 85, 97, 112, 118, 125, 177]}, "zero_point_energy_eV": 2.703, "atoms_Å": "Mo 0.000 0.000 0.000; C 1.243 -3.153 -2.520; C 0.695 -4.178 -3.294; C -0.064 -3.876 -4.428; C -0.277 -2.547 -4.805; C 0.260 -1.506 -4.046; C 1.000 -1.841 -2.914; H 1.855 -3.373 -1.643; H 0.873 -5.218 -3.011; H -0.485 -4.685 -5.030; H -0.858 -2.315 -5.701; H 0.119 -0.463 -4.336; Cl -1.453 0.122 -1.608; Cl 0.528 -1.975 0.754; Cl 1.550 1.484 0.396; Cl 1.687 -0.534 -1.957; Cl -1.342 0.561 1.631"}}, {"species": "MoPhCl5⁻", "spin": "doublet", "⟨S²⟩_in_ωB97M-V": 0.76, "starts_relaxed": {"by the learned potential": 20, "by DFT": 2}, "in_ωB97X-D3(BJ)": {"parts": [{"part": "Mo", "count": 1, "Hirshfeld_charge_e": 0.63, "Hirshfeld_spin": 0.84}, {"part": "Ph", "count": 1, "distances_Å": {"Mo–C": 2.165}, "Hirshfeld_charge_e": -0.39, "Hirshfeld_spin": 0.01}, {"part": "Cl", "count": 1, "distances_Å": {"Mo–Cl": 2.287}, "Hirshfeld_charge_e": -0.2, "Hirshfeld_spin": -0.01}, {"part": "Cl", "count": 2, "distances_Å": {"Mo–Cl": 2.324}, "Hirshfeld_charge_e": -0.25, "Hirshfeld_spin": 0.06}, {"part": "Cl", "count": 1, "distances_Å": {"Mo–Cl": 2.335}, "Hirshfeld_charge_e": -0.22, "Hirshfeld_spin": -0.01}, {"part": "Cl", "count": 1, "distances_Å": {"Mo–Cl": 2.352}, "Hirshfeld_charge_e": -0.31, "Hirshfeld_spin": 0.04}], "angles_degrees": {"C–Mo–Cl": [77, 88, 91, 94, 161], "Cl–Mo–Cl": [84, 87, 89, 93, 95, 111, 165, 172]}, "zero_point_energy_eV": 2.645, "atoms_Å": "Mo 0.000 0.000 0.000; C 0.612 -2.615 -1.652; C 0.614 -3.452 -2.768; C 0.146 -2.987 -4.001; C -0.323 -1.677 -4.097; C -0.326 -0.841 -2.973; C 0.139 -1.295 -1.730; H 0.992 -2.994 -0.701; H 0.987 -4.478 -2.673; H 0.151 -3.641 -4.879; H -0.692 -1.293 -5.054; H -0.699 0.180 -3.074; Cl -2.269 0.002 -0.289; Cl -0.303 -1.833 1.396; Cl 0.024 1.956 -1.263; Cl 2.300 -0.320 -0.243; Cl 0.627 1.259 1.885"}}], "notes_on_the_results": {"doubts": ["ωB97M-V lies 0.58 eV outside the other functionals' range for e⁻ + MoPhCl5 → MoCl5⁻ + Ph⁺ + e⁻ (and over 0.3 eV for the adiabatic electron affinity, the anion's vertical detachment energy and 4 more thresholds), so the main value is unsure. In smaller compounds of transition metals where it did so, CCSD(T) usually lay towards the others."]}, "run_times": ["ωB97X-D3(BJ) relaxations of a neutral species, with its vibrations, and its single points in four functionals and with spin–orbit coupling, and its ions at that structure, its Hartree–Fock orbitals and its dipole in small fields, in PySCF, 2 runs (16 to 17 atoms): 1,511 to 3,658 s each on 16 vCPUs (AMD EPYC).", "search over the ions' shapes, conformers and spins, with the learned potential OrbMol-v2, 4 runs (6 to 17 atoms): 33 to 105 s each on 4 vCPUs (AMD EPYC).", "ωB97X-D3(BJ) relaxations of a cation, with its vibrations, and its single points in four functionals and with spin–orbit coupling, in PySCF, 2 runs (16 to 17 atoms): 1,731 to 4,828 s each on 16 vCPUs (AMD EPYC).", "ωB97X-D3(BJ) relaxations of an anion, with its vibrations, and its single points in four functionals and with spin–orbit coupling, in PySCF, 2 runs (16 to 17 atoms): 2,178 to 3,822 s each on 16 vCPUs (AMD EPYC).", "ωB97X-D3(BJ) relaxations of a neutral species, with its vibrations, and its single points in four functionals and with spin–orbit coupling, and its ions at that structure, its Hartree–Fock orbitals and its dipole in small fields, in PySCF (6 atoms): 1,375 s on 8 vCPUs (Intel Xeon).", "ωB97X-D3(BJ) relaxations of a cation, with its vibrations, and its single points in four functionals and with spin–orbit coupling, in PySCF (6 atoms): 2,160 s on 8 vCPUs (AMD EPYC).", "ωB97X-D3(BJ) relaxations of an anion, with its vibrations, and its single points in four functionals and with spin–orbit coupling, in PySCF (6 atoms): 1,969 s on 8 vCPUs (AMD EPYC).", "ωB97X-D3(BJ) relaxations of a neutral species, with its vibrations, and its single points in four functionals and with spin–orbit coupling, and its ions at that structure, its Hartree–Fock orbitals and its dipole in small fields, in PySCF, 2 runs (1 to 11 atoms): 20 to 1,164 s each on 4 vCPUs (AMD EPYC).", "ωB97X-D3(BJ) relaxations of a cation, with its vibrations, and its single points in four functionals and with spin–orbit coupling, in PySCF, 2 runs (1 to 11 atoms): 14 to 620 s each on 4 vCPUs (AMD EPYC).", "ωB97X-D3(BJ) relaxations of an anion, with its vibrations, and its single points in four functionals and with spin–orbit coupling, in PySCF, 2 runs (1 to 11 atoms): 13 to 691 s each on 4 vCPUs (AMD EPYC, Intel Xeon).", "search over shapes, conformers and spins, with the learned potential OrbMol-v2 (16 atoms): 42 s on 4 vCPUs (AMD EPYC)."]}